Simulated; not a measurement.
{"formula": "Mg5AgAu6", "space_group": "Immm", "property": "orbital make-up of the electronic states", "method": {"name": "r²SCAN, with Löwdin's projections of the states", "program": "our DFT code", "known_error": "In our tests on 61 crystals, our DFT code and VASP agreed within 0.05 eV on a centre and 1 point on a share nine times in ten, but another choice of orbitals often changes a share by 10 to 60% of itself, and typically moves a centre by 0.1 eV, or by 0.3 for an early metal's d and 0.7 for a metal's p."}, "notes": ["Our DFT code projects the states on free atoms' orbitals, made orthogonal by Löwdin's method, and our own script averages over energy, so counts and shares are approximate.", "A shell's centre is the mean energy of the middle 80% of its filled states, over all its element's atoms, and its marks are the means around their 10% and 90% points. Its count includes its share of the bonds, so a formally empty shell has one too.", "Energies are from the Fermi level, and states are counted down to −12 eV. A shell may have gaps between its marks, so its centre is a mean and needn't be a level. Weight in a distant band can pull a mark far out, and the centre too.", "Densities of states are of both spins, and are converged to about 5%, except beside narrow peaks and in dips. Those at the Fermi level are averaged over about 0.1 eV, so beside a steep edge they take in its tail.", "These states are calculated without spin–orbit coupling, which would split Au 5d."], "caution": "Some of these results are doubtful; see the notes after them.", "structure": {"cell": {"a": 4.641, "b": 6.484, "c": 13.921}, "sites": [["Mg", "2a", 0, 0, 0], ["Mg", "4i", 0, 0, 0.3392], ["Mg", "4j", 0.5, 0, 0.1683], ["Ag", "2d", 0.5, 0, 0.5], ["Au", "4h", 0, 0.2632, 0.5], ["Au", "8l", 0, 0.244, 0.1712]], "relaxed_in": "r²SCAN", "starting_structure": "a calculated one from the Alexandria database"}, "values": {"filled_shells": {"Ag 4d": {"electrons_per_atom": 9.9, "centre_eV": -4.73, "lower_mark_eV": -6.2, "upper_mark_eV": -3.4}, "Au 5d": {"electrons_per_atom": 9.8, "centre_eV": -4.96, "lower_mark_eV": -6.1, "upper_mark_eV": -3.6}}, "states_at_the_fermi_level_per_eV_per_atom": 0.26, "mean_states_per_eV_per_atom_in_ranges_from_the_fermi_level": {"−1.5 to 0 eV": 0.27, "−0.3 to 0 eV": 0.26, "0 to 0.3 eV": 0.26, "0 to 1.5 eV": 0.25}, "shares_at_the_fermi_level_percent": {"Au 5d": 9, "Ag 4d": 1, "the rest": 90}, "states_at_the_fermi_level_per_eV_per_atom_of_its_element": {"Ag 4d": 0.037, "Au 5d": 0.046}}, "ground_state": {"method": "r²SCAN", "program": "our DFT code", "energy_above_hull_meV_per_atom": 3, "magnetic_order": "none"}, "notes_on_the_results": {"notes": ["Within 1.5 eV of the Fermi level the density of states, per eV and atom and averaged over about 0.1 eV, is highest (0.29) at −0.45 eV. Within 1.5 eV of the Fermi level it is lowest (0.24) at +1.35 eV.", "The rest of the states lies in shells that aren't named, such as most elements' outer s, or in no orbital, as between the atoms. At the Fermi level it is so large that the named shells are a poor description. Most metals' empty p shells aren't projected on, so their neighbours' counts and shares take in part of that weight."]}, "run_times": {"this_property": ["Our DFT code, r²SCAN single point with density of states (12 atoms, 8×8×8 k-mesh, 15×15×15 k-mesh for the density of states): 60 s on 16 vCPUs (AMD EPYC)."]}}